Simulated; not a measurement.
{"formula": "Sc2Fe2Si2C", "space_group": "C2/m", "property": "electric field gradients and quadrupole couplings", "method": {"name": "r²SCAN", "program": "dft", "known_error": "In our tests on 74 crystals, none a known magnet or with a U, 83 quadrupole couplings lay typically 10% from the measured ones, but small ones can be far off, and in four salts with nearly degenerate d orbitals Fe's Mössbauer splittings were mostly 1.6 to 3 times too large."}, "notes": ["The gradients are for atoms at rest. Vzz is the tensor's principal value of largest size. A coupling is the size of eQVzz/h, for the isotope's tabulated quadrupole moment Q (Stone, IAEA, INDC(NDS)-0833, 2021).", "The gradients are those of the magnetic state, whose order, uneven filling of the orbitals or slight distortion can give a site a gradient or an asymmetry that the structure's symmetry forbids. Where it makes a site's atoms differ, the largest is given. An NQR line leaves out the hyperfine field of that order, which would split it."], "caution": "Some of these results are doubtful; see the notes after them.", "values": {"sites": {"Sc": {"Vzz_1e21_V_per_m2": 0.78, "asymmetry": 0.3, "Vzz_axis": "at 51° to its shortest bond (to C)", "isotope": "45Sc", "quadrupole_coupling_size_MHz": 4.14, "highest_NQR_line_MHz": 0.879}, "Fe": {"Vzz_1e21_V_per_m2": 1.87, "asymmetry": 0.42}, "Si": {"Vzz_1e21_V_per_m2": 3.27, "asymmetry": 0.8}, "C": {"Vzz_1e21_V_per_m2": -3.45, "asymmetry": 0.42}}}, "structure": {"cell": {"a": 10.14, "b": 3.766, "c": 6.38, "beta": 128.71}, "sites": [["Sc", "4i", 0.441, 0, 0.7111], ["Fe", "4i", 0.2044, 0, 0.1009], ["Si", "4i", 0.1537, 0, 0.6996], ["C", "2a", 0, 0, 0]], "relaxed_in": "r²SCAN", "starting_structure": "a calculated one, made by putting other elements into a structure from the Materials Project or the Crystallography Open Database and relaxing it with the learned potential PET-OMat"}, "ground_state": {"method": "r²SCAN", "program": "dft", "energy_above_hull_meV_per_atom": 0, "magnetic_order": "antiferromagnetic", "kind_of_order_is_decided_in_this_method": false}, "notes_on_the_results": {"notes": ["At Fe, Si and C, a coarser mesh of k-points may change the gradient by up to a quarter, or by 0.04 × 10²¹ V/m² where it is small.", "Where the asymmetry is near 1, Vzz's sign and axis say little.", "The remaining notes are on the crystal's structure and ground state.", "The magnetic order is undecided, since the lowest states are too close to rank with confidence. DFT often gives a metal weak moments that the real one lacks, so this one's may not be real."]}, "run_times": {"this_property": ["r²SCAN single point with electric field gradients, 2 runs (14 atoms, spin-polarised): 82 s (480 k-points) and 2.2 min (1,176 k-points) on 16 vCPUs (AMD EPYC)."]}}